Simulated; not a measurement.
{"formula": "RbBr", "space_group": "Fm-3m", "property": "infrared spectrum", "method": {"name": "r²SCAN+rVV10, from the harmonic vibrations at Γ and the Born charges, with the response to a field in r²SCAN", "program": "dft", "known_error": "In our tests of r²SCAN on 200 measured infrared and Raman lines of 41 crystals, half of the frequencies were within 1.6% and nine in ten within 7%, soft ones worst, but no intensity was compared with a measurement."}, "notes": ["By symmetry, the optical modes are T1u, seen in infrared spectra alone.", "The lines are at their harmonic, transverse frequencies. Stability away from Γ wasn't calculated. Intensities are areas, averaged over directions and for a mole of the formula as it's written. A relative one has the largest as 100. Only the main shares of the kinetic energy are given.", "The remaining notes are on the crystal's structure and ground state.", "The gap of a halide in r²SCAN+rVV10 is typically 25 to 35% too narrow, by our tests."], "structure": {"cell": {"a": 6.847}, "sites": [["Rb", "4a", 0, 0, 0], ["Br", "4b", 0.5, 0.5, 0.5]], "relaxed_in": "r²SCAN+rVV10", "starting_structure": "a measured one from the Crystallography Open Database"}, "values": {"infrared_active_lines": 1, "strongest_line_cm-1": 96, "its_intensity_km_per_mol": 90.9, "total_intensity_km_per_mol": 90.9, "highest_polar_longitudinal_frequency_cm-1": 130, "lines": [{"frequency_cm-1": 96, "symmetry": "T1u", "relative_intensity": 100, "raman_active": false, "kinetic_energy": "Br 52%, Rb 48%"}]}, "measured": ["The measured highest infrared-active phonon that isn't an LO mode is 88 cm⁻¹, by far-infrared transmission, on a film (Fuller, thesis, 1965).", "A measured frequency includes anharmonicity, which a harmonic one leaves out, and a mode that the measurement doesn't see can lie higher.", "Measured: zone-centre LO phonon 3.804 THz.", "Measured: zone-centre LO phonon 129 cm⁻¹ (at 77 or 295 K)."], "ground_state": {"method": "r²SCAN+rVV10", "program": "dft", "energy_above_hull_meV_per_atom": 0, "magnetic_order": "none"}, "notes_on_the_results": {"notes": ["The Born charges, as means over directions and each element's atoms, are 1.13 for Rb and −1.13 for Br. A flat surface's strongest phonon polariton, at which the permittivity is −1, lies at 121 cm⁻¹."]}, "run_times": {"this_property": ["r²SCAN+rVV10 finite-difference Γ-point phonons with their ground state (2 atoms, 5×5×5 k-mesh): 7 s on 4 vCPUs (AMD EPYC).", "r²SCAN DFPT permittivity and Born charges with their ground state (2 atoms, 5×5×5 k-mesh, further k-points of its own for the field's response): 8 s on 4 vCPUs (AMD EPYC).", "Together these used 60 vCPU-seconds."]}}